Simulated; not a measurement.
{"formula": "Rb2CuCl2F4", "space_group": "I4/mmm", "property": "magnetic ground state among collinear orders", "method": {"name": "r²SCAN", "program": "dft", "known_error": "On insulators without a U in our tests, it told rightly whether a magnet has a net moment or is an antiferromagnet in 124 of 135, missed measured ordered moments by 0.4 μB on average, and gave an order to 9 of 22 that really have none. Its competing phases and elements may have used any of our builds. Put on one zero, their energies agreed within 0.13 meV per atom in nine of ten, but about one magnetic run in fifty ended in another state."}, "notes": ["The moments are spins alone, and a site's is that within a sphere whose radius is about 0.4 of its atom's shortest bond."], "caution": "Some of these results are doubtful; see the notes after them.", "values": {"magnetic_order": "antiferromagnetic", "kind_of_order_is_decided_in_this_method": true, "net_moment_μB_per_formula_unit": 0.0, "site_moments_μB": {"Cu": [0.74, -0.74], "F": [0.09, -0.09]}, "list_of_orders": [{"order": "the ground state's order (spins opposed in half of the Cu–Cu pairs at 6.02 Å, half at 6.75 Å and all at 7.33 Å)", "energy_meV_per_magnetic_atom": -3.5}, {"order": "spins opposed in half of the Cu–Cu pairs at 6.02 Å, all at 6.75 Å and all at 7.33 Å", "energy_meV_per_magnetic_atom": -3.4}, {"order": "spins opposed in half of the Cu–Cu pairs at 6.02 Å, none at 6.75 Å and all at 7.33 Å", "energy_meV_per_magnetic_atom": -3.3}, {"order": "spins opposed in all of the Cu–Cu pairs at 6.02 Å, none at 6.75 Å and none at 7.33 Å", "energy_meV_per_magnetic_atom": -0.1}, {"order": "parallel spins", "energy_meV_per_magnetic_atom": 0}]}, "structure": {"cell": {"a": 6.751, "c": 7.328}, "sites": [["Rb", "4d", 0, 0.5, 0.25], ["Cu", "2a", 0, 0, 0], ["Cl", "4e", 0, 0, 0.3578], ["F", "8h", 0.1947, 0.1947, 0]], "relaxed_in": "r²SCAN", "starting_structure": "a calculated one from the Alexandria database"}, "ground_state": {"method": "r²SCAN", "program": "dft", "energy_above_hull_meV_per_atom": 71}, "notes_on_the_results": {"notes": ["By their coarse meshes of k-points, the list's energies can be several meV off.", "Spins are opposed in half of the Cu–Cu pairs at 6.02 Å and in half at 6.75 Å. The spins form alternating (101) layers, 5.0 Å apart. With its spins parallel, the net moment is 1.00 μB per formula unit, which counts the spin outside the spheres too.", "This is the lowest state found from seven collinear starts. The list's distances and energies, per Cu, are from rougher runs with fewer k-points, on the structure relaxed from parallel spins. With the full k-points, and relaxed only where that promised a gain, this state lies 3.1 meV per Cu below parallel spins. Relaxing this order promised next to no gain, so its structure is the one to which the parallel start relaxed. The list leaves out further states, from −0.1 up.", "Without a U, the gap in r²SCAN of a compound with moments on an open d shell can be several times too narrow."]}}